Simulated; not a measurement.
{"subject": "a clean grain boundary", "material": "Sn (β-tin)", "boundary": "(413) twin boundary", "method": "Plane-wave PAW DFT in our DFT code, at 0 K, without vibrations or spin–orbit coupling. The cell is a periodic bicrystal of 64 atoms, with two equivalent boundaries about 14 Å apart. r²SCAN relaxed its atoms (to 0.01 eV/Å, from a shaken start in place of the program's test for saddles) and its third vector, with the other two held at r²SCAN's bulk lattice. The boundary's energy is the bicrystal's excess over the perfect crystal, on the same k-points in the plane. The work of separation is the energy to part one boundary into two faces in the same repeat, so it has no plastic work and no larger reconstruction. The faces are as the cut leaves them, and may keep part of the boundary. r²SCAN relaxed the faces on a coarser mesh, and their energy is on the bicrystal's. The values in PBEsol and RPBE are single points on r²SCAN's structures, scaled evenly to each method's own bulk volume. The bicrystal's mesh has 88 k-points, a Gaussian smearing of 0.15 eV is extrapolated to none, and the smooth cutoff's middle is 450 eV in r²SCAN, 450 eV in PBEsol and 450 eV in RPBE. The search for lower electronic states was on for these energies.", "search": "Potentials only proposed the structures. 4,491 trials, many with annealing, varied the grains' slide and the boundary's number of atoms, in repeats of up to 2 coincidence cells. Most ran on the learned potential NEP89, and the learned potential PET-MAD ranked the best. The first two searches, which were independent, ended on the same energy. r²SCAN relaxed 4 candidates, and this is the lowest that ended soundly, or the simplest within 0.003 J/m² plus 0.7% of it. The cut is the weakest that the potential found among 48 flat and wavy ones, with the two weakest compared in r²SCAN.", "lab_check": "This sort missed its lab check, of clean boundaries in metals. The median of three of our higher-energy boundaries stood for a polycrystal. The energies were measured hot, and ours are at 0 K. Works of separation are unchecked.", "our_tests": "These are of samples from all our crystals. Of 62 boundaries searched again, about three times as long and from other seeds, 4 fell by 3 to 5% in energy and no other by over 1%. In 30, grains 1.7 times as thick changed the energy by 1.3% on average (at most 6.5%), and the excess volume by 0.03 Å (10% of its mean). Relaxing 13 again, with no symmetry and the program's own tolerances and test for saddles, left 12 within 0.5%, while one grain of the other transformed. On six, VASP's r²SCAN was within 3% of our DFT code's in the work of separation, and in the energy within 4%, or 0.003 J/m² for a twin of 0.02.", "doubts": ["In our r²SCAN single points α-tin lies about 0.12 eV an atom below β-tin, and the simple hexagonal form only 0.006 above, so open or wide cores may be favoured.", "Some of these results are doubtful; see the notes after them."], "geometry": {"relation": "The upper grain is the lower one turned by 180° about the boundary's normal.", "disorientation_deg": 74, "lower_grain's_directions": {"x": "[1-1-1]"}, "r²SCAN_lattice_constants_A": [5.883, 5.883, 3.189], "in_series": ["twins by 180° about the boundary's normal"]}, "boundary_energy_J_m2": {"r²SCAN": 0.195, "PBEsol": 0.218, "RPBE": 0.141}, "work_of_separation_J_m2": {"r²SCAN": 0.79, "PBEsol": 0.94, "RPBE": 0.49}, "agreement": "The methods agree on the sign of the boundary's energy, and span 39% of r²SCAN's value. The methods agree on the sign of the work of separation, and span 57% of r²SCAN's value.", "r²SCAN_plain_faces": {"about": "r²SCAN relaxed the perfect crystal's slab, 14 Å thick or more and in its smallest repeat, at the flat cut on this plane that the potential found weakest. Where the grains' planes differ, it's the mean of their two slabs. The work to those faces is the work of that cleaving less the boundary's energy. ", "work_of_cleaving_the_perfect_crystal_J_m2": 0.96, "work_of_separation_to_those_faces_J_m2": 0.77}, "r²SCAN_form": {"about": "A bond joins atoms within 4.12 Å. An atom is disturbed if its nearest shells, of twelve or more atoms, lie, as a root mean square, over a tenth of the shortest bond from their places in either grain. A hole's radius is the distance from its middle to the nearest nucleus. Counts are for one boundary.", "excess_volume_A3_per_A2": 0.16, "repeat_in_coincidence_cells": 1, "repeat's_area_A2": 64.7, "the_boundary's_plane_is": "a mirror", "disturbed_atoms_per_nm2": 24.7, "net_bonds_missing_per_nm2": 9.3, "bonds_cut_in_separation_per_nm2": 23.2, "shortest_distances_A": {"bicrystal": {"Sn–Sn": 2.91}, "bulk": {"Sn–Sn": 3.05}}, "roomiest_hole's_radius_A": {"bicrystal": 2.69, "bulk": 2.27}}, "r²SCAN_sites": {"about": "The 12 most disturbed of the boundary's unlike sites, and then the bulk's.", "columns": ["element", "height_over_the_boundary_A", "in_each_repeat", "bonds", "shortest_bond_A", "mean_bond_A", "voronoi_volume_A3", "bader_charge_e"], "rows": [["Sn", -0.01, 1, 10, 2.94, 3.38, 27.0, -0.04], ["Sn", 0.0, 1, 10, 2.94, 3.44, 28.9, 0.02], ["Sn", 0.0, 1, 10, 3.13, 3.41, 28.9, -0.02], ["Sn", 0.01, 1, 8, 2.97, 3.3, 28.7, 0.04], ["Sn", 1.45, 2, 8, 2.91, 3.28, 29.1, -0.02], ["Sn", 1.56, 2, 9, 3.01, 3.31, 28.4, 0.01], ["Sn", 2.29, 2, 9, 2.95, 3.32, 27.9, -0.02], ["Sn", 2.37, 2, 9, 3.02, 3.28, 27.2, 0.0], ["Sn", 2.69, 2, 10, 3.04, 3.43, 28.9, 0.02], ["Sn", 3.13, 2, 10, 3.03, 3.41, 28.0, -0.02], ["Sn", 3.93, 2, 10, 3.04, 3.41, 27.8, -0.01], ["Sn", 3.89, 2, 10, 3.04, 3.36, 27.2, 0.02], ["Sn", "bulk", null, 10, 3.05, 3.37, 27.6, 0.0]]}, "r²SCAN_other_forms": [{"repeat_in_coincidence_cells": 1, "boundary_energy_J_m2": 0.204, "excess_volume_A3_per_A2": 0.18}, {"repeat_in_coincidence_cells": 1, "boundary_energy_J_m2": 0.246, "excess_volume_A3_per_A2": 0.33}], "r²SCAN_structure": {"about": "The relaxed bicrystal, in Cartesian Å. One boundary lies at z = 13.75, and the other at about 0.", "cell": [[4.455, 0.0, 0.0], [-1.603, 14.532, 0.0], [0.0, 0.0, 27.594]], "atoms": ["Sn 3.49 2.19 1.40", "Sn -0.95 14.18 1.51", "Sn 1.23 3.98 2.24", "Sn -0.43 6.54 2.32", "Sn 0.09 10.92 2.64", "Sn 1.80 8.44 3.08", "Sn 2.34 0.65 3.83", "Sn 2.32 12.58 3.88", "Sn 2.82 4.92 4.69", "Sn 0.10 2.44 4.89", "Sn 3.41 9.30 5.52", "Sn 0.64 6.78 5.63", "Sn -0.49 13.63 6.30", "Sn 1.17 11.12 6.41", "Sn 1.69 3.41 7.28", "Sn 3.35 0.90 7.39", "Sn 2.22 7.75 8.07", "Sn -0.54 5.24 8.17", "Sn 2.76 12.10 8.80", "Sn 0.04 9.61 9.00", "Sn 0.54 1.96 9.81", "Sn 0.52 13.89 9.86", "Sn 1.06 6.08 10.61", "Sn 2.77 3.60 11.08", "Sn 3.29 7.99 11.37", "Sn 1.64 10.55 11.45", "Sn 3.82 0.35 12.18", "Sn -0.63 12.34 12.29", "Sn 1.84 6.40 13.74", "Sn 1.60 2.01 13.74", "Sn 0.42 8.97 13.74", "Sn -0.41 4.41 13.76", "Sn -0.63 12.34 15.20", "Sn 3.81 0.35 15.30", "Sn 1.63 10.55 16.04", "Sn 3.28 8.00 16.11", "Sn 2.76 3.61 16.44", "Sn 1.05 6.09 16.88", "Sn 0.51 13.88 17.63", "Sn 0.53 1.95 17.68", "Sn 0.03 9.61 18.48", "Sn 2.75 12.10 18.69", "Sn -0.55 5.23 19.31", "Sn 2.22 7.75 19.42", "Sn 3.34 0.90 20.10", "Sn 1.68 3.41 20.21", "Sn 1.16 11.12 21.08", "Sn -0.50 13.63 21.19", "Sn 0.63 6.78 21.86", "Sn 3.40 9.30 21.97", "Sn 0.10 2.43 22.60", "Sn 2.81 4.92 22.80", "Sn 2.32 12.58 23.61", "Sn 2.34 0.65 23.66", "Sn 1.79 8.45 24.40", "Sn 0.09 10.94 24.87", "Sn -0.44 6.54 25.17", "Sn 1.22 3.98 25.25", "Sn -0.96 14.18 25.98", "Sn 3.48 2.19 26.09", "Sn 1.02 8.13 27.54", "Sn 1.26 12.53 27.54", "Sn 2.43 5.56 27.54", "Sn 3.27 10.12 27.55"]}, "notes_on_the_results": {"doubts": ["Few or none of the search's random starts led straight to this form, so a lower one may well exist.", "With all its atoms free, the cleaved cell's thin grains or its second boundary changed, and r²SCAN's work of separation was 0.77 J/m². So the half of it around that boundary was held, which can leave the work a few per cent high.", "The grains are distorted even in their middles (an atom's neighbours lie up to 0.15 Å from their places), so the two boundaries interact. ", "Its other forms may differ from it only in their grains' thickness.", "So small an energy is sensitive to the k-points. "]}, "run_times": ["search for the boundary's low forms, on the learned potential NEP89 (in LAMMPS) and the learned potential PET-MAD, 2 runs: 731 to 765 s each on 16 vCPUs (AMD EPYC).", "r²SCAN relaxation of the bulk, in our DFT code (2 atoms): 117 s on 16 vCPUs (AMD EPYC).", "r²SCAN relaxation of one form of the boundary, with single points of it and of the perfect crystal, in our DFT code, 3 runs (64 to 68 atoms): 361 to 661 s each on 16 vCPUs (AMD EPYC 9R45, Intel Xeon).", "r²SCAN relaxation of one form of the boundary, with single points of it and of the perfect crystal, in our DFT code (134 atoms): 459 s on 32 vCPUs (AMD EPYC 9755).", "r²SCAN single points of the bicrystal and the perfect crystal, in our DFT code, 3 runs (64 to 68 atoms): 20 to 25 s each on one H100.", "search for the weakest cut, on the learned potential PET-MAD, 2 runs (64 atoms): 65 to 77 s each on 16 vCPUs (Intel Xeon).", "r²SCAN relaxation and single point of the cleaved cell, in our DFT code, 5 runs (34 to 64 atoms): 17 to 39 s each on one H100.", "PBEsol relaxation of the bulk, in our DFT code (2 atoms): 77 s on 16 vCPUs (AMD EPYC).", "PBEsol single points of the bicrystal and the perfect crystal, in our DFT code (64 atoms): 19 s on one H100.", "PBEsol single point of the cleaved cell, in our DFT code (64 atoms): 16 s on one H100.", "RPBE relaxation of the bulk, in our DFT code (2 atoms): 103 s on 16 vCPUs (AMD EPYC).", "RPBE single points of the bicrystal and the perfect crystal, in our DFT code (64 atoms): 20 s on one H100.", "RPBE single point of the cleaved cell, in our DFT code (64 atoms): 26 s on one H100.", "search for the perfect crystal's weakest flat cut, on the learned potential PET-MAD (34 atoms): 47 s on 8 vCPUs (AMD EPYC)."]}